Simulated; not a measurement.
{"formula": "Mg4Ir2InGe", "space_group": "P-6m2", "property": "Mössbauer parameters", "of": {"nucleus": "193Ir"}, "method": {"name": "r²SCAN", "program": "dft", "known_error": "These runs use's own PAW data, which differ from the ground state's."}, "notes": ["Spin–orbit coupling is left out, which can move the gradients at and beside Ir and In. In our tests it moved some heavy elements' by next to nothing, and Bi's in Bi₂Se₃ by over half.", "The line was fitted to shifts from −2.26 to +0.26 mm/s, so one outside that range may be further off."], "caution": "Some of these results are doubtful; see the notes after them.", "structure": {"cell": {"a": 4.454, "c": 8.52}, "sites": [["Mg", "2g", 0, 0, 0.3311], ["Mg", "2h", "1/3", "2/3", 0.1714], ["Ir", "1a", 0, 0, 0], ["Ir", "1d", "1/3", "2/3", 0.5], ["In", "1e", "2/3", "1/3", 0], ["Ge", "1f", "2/3", "1/3", 0.5]], "relaxed_in": "r²SCAN", "starting_structure": "a calculated one from the Open Quantum Materials Database"}, "values": {"sites": {"Ir1": {"isomer_shift_mm_per_s": 0.33, "quadrupole_splitting_mm_per_s": -1.17, "Vzz_1e21_V_per_m2": -7.59, "asymmetry": 0, "Vzz_axis": "along c (towards a neighbouring Mg)"}, "Ir2": {"isomer_shift_mm_per_s": 0.18, "quadrupole_splitting_mm_per_s": null}}, "mean_isomer_shift_mm_per_s": 0.26}, "ground_state": {"method": "r²SCAN", "program": "dft", "energy_above_hull_meV_per_atom": 58, "magnetic_order": "none"}, "notes_on_the_results": {"notes": ["The parameters are for atoms at rest. Velocities are for the γ ray of 73 keV. The splitting has the sign of eQVzz, for the ground level's tabulated quadrupole moment Q of +751 mb (Stone, IAEA, INDC(NDS)-0833, 2021). A site's number counts its element's sites in the structure's order.", "At Ir1, a coarser mesh of k-points changes the quadrupole splitting by 0.22 mm/s.", "At Ir2 the quadrupole splitting comes out as 0.37 mm/s in size. That isn't given as a value, since a coarser mesh of k-points changes it by 0.11 mm/s.", "By Löwdin's projections in the DFT code, Ir1's d orbitals hold 8.56 electrons, and dxy + dx²−y² − (dxz + dyz)/2 − dz² is −0.11, with z along the axis of Vzz. These counts move charge from anions to cations, so they compare only between sites with like neighbours, and to about 0.03 electron. A positive imbalance makes Vzz more positive, but uneven p orbitals, which aren't counted, often outweigh it.", "The isomer shift is against Ir metal, from the density at the nucleus by a straight line that is fitted to the measured shifts of 7 sites. So few sites make the known error itself unsure, and five of them are complex ions, which we calculated in salts of our own choice."]}, "run_times": {"this_property": ["r²SCAN single point with electric field gradients (8 atoms, 3,240 k-points): 57 s on 4 vCPUs (Intel Xeon).", "r²SCAN single point with electric field gradients on a coarser k-mesh as a check (8 atoms, 1,568 k-points): 42 s on 4 vCPUs (Intel Xeon).", "r²SCAN single point (8 atoms, 726 k-points): 23 s on 4 vCPUs (AMD EPYC).", "Together these used 8.1 vCPU-minutes."]}}